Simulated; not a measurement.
{"formula": "Ti6O", "space_group": "P-31c", "property": "dilute substitutional solute", "of": {"solute": "As"}, "method": {"name": "r²SCAN supercell, relaxed in a fixed cell and corrected for its strain", "program": "dft", "known_error": "In pure non-magnetic metals, plain r²SCAN missed 22 measured heats of solution by 0.13 eV on average and up to 0.5, 32 changes of volume by 0.6 Å³ and up to 3.8, with transition metals' the worst, and 18 bindings with a vacancy by 0.07 eV and up to 0.2, and all three heats at saturation were 0.3 to 0.7 eV too high; no compound was checked."}, "notes": ["One atom of As took the place of one of Ti or O in a supercell of 56 atoms that repeats every 9.4 Å, and the atoms were relaxed in the fixed cell. Each of two unlike sites was calculated.", "No site between the atoms was calculated. Each relaxation kept its starting symmetry, so a lower form with less would have been missed. Zero-point motion and the entropy of vibrations are left out."], "values": {"replaces": "Ti", "heat_of_solution_from_its_element_eV": -0.55, "chemical_potential_of_the_replaced_atom_for_that_heat_from_its_element_eV": -0.03, "heat_of_solution_at_saturation_eV": 2.32, "change_of_volume_Å3_per_solute_atom": -1.5}, "structure": {"cell": {"a": 5.103, "c": 9.444}, "sites": [["Ti", "12i", -0.005, 0.3316, 0.619], ["O", "2c", "1/3", "2/3", 0.25]], "relaxed_in": "r²SCAN", "starting_structure": "a measured one from the Crystallography Open Database"}, "ground_state": {"method": "r²SCAN", "program": "dft", "energy_above_hull_meV_per_atom": 0, "magnetic_order": "none"}, "notes_on_the_results": {"notes": ["Its heat of solution on Ti is −0.55 eV, counted from black As (space group Cmce, not its usual form), so dissolving it gives off heat. That is for the growth of the host that favours the solute most, with a chemical potential, counted from the element at 0 K, of −0.03 eV for Ti, in equilibrium with solid Ti₃O from our own calculations. It would be −0.18 eV on O, in the growth that favours each. So those differences aren't site preferences. In a growth in which the host is poorest in Ti, the As prefers the site of Ti to that of O by 0.53 eV. In a growth in which the host is poorest in O, the As prefers the site of Ti to that of O by 0.34 eV. At saturation the heat on Ti is 2.32 eV, with chemical potentials, counted from the elements at 0 K, of −2.87 eV for As and −0.03 eV for Ti, in equilibrium with solid Ti₃O from our own calculations and solid Ti₃As from the Materials Project. That heat depends on how stable solid Ti₃O really is, for which only a predicted structure was used. The higher that is, the less dissolves.", "Relaxing moves the nearest atom, O, by 0.30 Å outwards. By the cell's stress and the host's bulk modulus, each atom of As would shrink the crystal by 1.5 Å³, or 10% of a mean atom's volume. No moment was put on the solute."]}, "run_times": {"this_property": ["Choice of a supercell: 2 s on 16 vCPUs (AMD EPYC).", "r²SCAN single point (14 atoms, 864 k-points): 42 s on 4 vCPUs (Intel Xeon 6975P-C).", "r²SCAN single point, 6 runs: from 12 s (14 atoms, 864 k-points) to 6.4 min (56 atoms, 6×6×6 k-mesh) on 16 vCPUs (AMD EPYC), summing to 13 min.", "r²SCAN relaxation in a fixed cell, 4 runs (56 atoms, 3×3×3 k-mesh): from 77 s (5 steps) to 2.4 min (7 steps) on 16 vCPUs (AMD EPYC), summing to 6.5 min.", "Together these used 5.3 vCPU-hours.", "Its runs, timed or not, include those on the perfect crystal, but not any shared ones behind its elements' energies and its competing phases."]}}